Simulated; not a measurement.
{"material": "amorphous Ga₄₇In₃₁Zn₂₂ oxide", "family": "amorphous oxide semiconductors", "design": {"base": "Ga", "second": "Zn", "second_percent": 22, "third": "In", "third_percent": 31, "fourth": null, "fourth_percent": 0}, "nominal_atomic_percent": {"Ga": 19.67, "In": 12.97, "O": 58.16, "Zn": 9.21}, "method": "One cell of this glass, which learned potentials quenched from the melt and DFT then relaxed. One cell's values scatter about the glass's. Springs kept the hot anions from pairing. So fast a quench leaves more disorder than a real glass has, and the composition may really crystallise or unmix. VASP then calculated the cells in r²SCAN+rVV10 at one k-point, without spin. A cell counts as relaxed if no force is over 0.15 eV/Å. A learned potential proposes how the ions follow a strain or a field, and directions in which it slides are pinned. That can leave one cell's modulus a fifth too high. The moduli are Voigt's averages, an upper bound. Neighbours are counted within 1.32 times the cation's usual distance to its three nearest anions, and their means are over the cations. The mean bond length averages each kind of bond's median. The formation energy is from the elements' crystals and molecules, whose runs had their own cutoff and k-meshes, with no correction. The electrons' responses are plain r²SCAN's. The spectrum is of independent electrons on a finer mesh, with the empty bands raised by HSE06's shift. Tauc's line is fitted where α is 30,000 to 200,000 per cm, and no gap is given where it ends well below the cells' lowest transitions. The index is at 633 nm, from ε∞ in a finite field, with that spectrum's dispersion.", "check_against_measurements": {"summary": "Against measurements on dense films and bulk glasses of oxides and oxynitrides, this method's mean error, and its root-mean-square error in a change, were: density 1% low and 5% (45 cases); Young's modulus 18% low and 21% (29 cases); index 1% high and 3% (34 cases); dielectric constant κ 3% low and 37% (76 cases); Tauc gap 13% low and 23% (31 cases, and 1 with no value). Over amorphous materials of all sorts, they were 1% high and 2% for 50 bond lengths, and 1% high and 13% for 53 coordination numbers. No formation energy or thermal conductivity was compared.", "properties": {"density": {"bar": "met", "least_change_taken_as_resolved": "12%"}, "Young's modulus": {"bar": "missed, with an error in a change of 21% (23% among films), against a bar of 11% and 64% for predicting no change", "least_change_taken_as_resolved": "26%"}, "refractive index": {"bar": "missed, with an error in a change of 4.1% among films, against a bar of 3.5% and 19% for predicting no change", "least_change_taken_as_resolved": "7%"}, "dielectric constant κ": {"bar": "missed, with an error in a change of 37% (45% among films), against a bar of 15% and 90% for predicting no change", "least_change_taken_as_resolved": "57%"}, "mean bond length": {"bar": "missed, with an error in a change of 2.7% among films, against a bar of 2% and 22% for predicting no change", "least_change_taken_as_resolved": "4%"}, "mean coordination number": {"bar": "missed, with an error in a change of 13% (15% among films), against a bar of 10% and 69% for predicting no change", "least_change_taken_as_resolved": "17%"}}}, "atoms_in_the_cell": {"Ga": 19, "In": 13, "O": 57, "Zn": 9}, "density_g_per_cm3": 5.658, "youngs_modulus_gpa": 93.598, "mean_coordination": 4.659, "mean_bond_length_angstrom": 1.998, "formation_energy_ev_per_atom": -1.807, "bulk_modulus_gpa": 88.125, "shear_modulus_gpa": 35.374, "failures": [], "structure_from_the_learned_potential": {"cubic_cell_side_angstrom": 10.858, "positions_angstrom": {"Ga": [[8.192, 2.139, 6.476], [5.441, 9.261, 3.276], [4.259, 8.257, 0.577], [6.247, 6.37, 9.938], [9.18, 7.754, 10.21], [2.794, 4.954, 8.048], [6.48, 4.451, 1.937], [9.389, 8.564, 7.072], [3.96, 6.379, 3.057], [1.5, 9.576, 1.034], [8.996, 2.635, 3.606], [9.569, 6.456, 1.68], [3.513, 8.052, 8.365], [2.497, 9.06, 4.221], [2.49, 1.837, 8.153], [5.908, 9.637, 7.159], [10.657, 4.491, 9.777], [0.884, 1.519, 10.211], [0.839, 7.071, 6.57]], "In": [[0.614, 5.634, 3.871], [3.527, 3.321, 3.578], [0.173, 0.065, 6.469], [4.51, 3.295, 10.76], [0.15, 3.511, 6.408], [4.994, 3.136, 7.009], [8.079, 10.621, 8.965], [7.695, 10.306, 4.753], [8.359, 5.079, 7.215], [5.562, 6.408, 6.531], [4.249, 0.164, 9.681], [7.501, 6.627, 3.805], [1.649, 6.39, 0.272]], "O": [[2.886, 9.671, 8.811], [3.276, 6.948, 1.406], [3.988, 8.014, 3.93], [4.191, 3.984, 8.893], [2.266, 6.8, 7.836], [0.909, 5.331, 5.875], [6.978, 3.092, 7.427], [1.925, 3.392, 7.479], [9.896, 4.027, 8.223], [2.221, 1.941, 2.518], [4.069, 5.033, 6.556], [9.845, 6.034, 10.488], [6.736, 5.971, 8.236], [1.181, 9.585, 2.846], [2.725, 1.814, 10.103], [7.344, 7.795, 10.305], [0.921, 0.831, 8.43], [5.82, 10.755, 5.757], [9.648, 9.616, 5.287], [7.561, 2.889, 2.321], [1.123, 8.294, 10.644], [0.477, 8.946, 7.193], [9.328, 8.293, 1.172], [7.002, 10.46, 2.693], [1.265, 7.712, 4.802], [0.419, 0.025, 0.278], [0.449, 5.839, 1.802], [7.709, 9.249, 7.115], [5.611, 5.619, 3.22], [5.142, 1.26, 0.425], [10.151, 1.275, 2.711], [4.117, 10.567, 3.395], [9.082, 0.853, 7.482], [8.024, 0.092, 0.187], [6.715, 8.437, 4.393], [4.523, 7.378, 9.815], [4.126, 1.246, 7.729], [7.208, 5.749, 5.6], [3.334, 9.909, 0.685], [6.006, 10.279, 8.887], [9.055, 3.635, 5.711], [9.656, 6.935, 3.607], [10.444, 3.81, 3.371], [2.16, 10.564, 5.252], [8.091, 1.47, 4.766], [5.993, 4.884, 0.143], [4.214, 2.408, 5.204], [4.732, 8.23, 6.992], [9.806, 6.801, 7.041], [10.832, 2.952, 0.031], [4.784, 3.387, 1.945], [9.609, 9.105, 9.047], [2.668, 5.15, 3.484], [1.626, 4.954, 9.706], [5.704, 8.416, 1.622], [0.432, 1.745, 5.378], [7.954, 5.671, 2.013]], "Zn": [[0.448, 2.881, 1.953], [6.809, 1.226, 1.597], [1.078, 0.843, 3.751], [0.89, 9.467, 9.052], [9.567, 0.31, 1.228], [10.545, 8.609, 3.889], [3.78, 0.776, 1.839], [7.457, 9.123, 1.09], [4.03, 0.502, 5.287]]}}, "structure_relaxed_by_dft": {"cubic_cell_side_angstrom": 10.822, "positions_angstrom": {"Ga": [[8.174, 2.125, 6.476], [5.432, 9.202, 3.344], [4.267, 8.237, 0.611], [6.217, 6.358, 9.855], [9.157, 7.748, 10.167], [2.783, 4.938, 7.961], [6.465, 4.439, 1.902], [9.353, 8.552, 7.056], [3.962, 6.356, 3.075], [1.491, 9.506, 1.026], [8.959, 2.654, 3.655], [9.574, 6.424, 1.638], [3.483, 8.021, 8.365], [2.529, 9.055, 4.206], [2.501, 1.835, 8.112], [5.864, 9.627, 7.159], [10.606, 4.468, 9.726], [0.878, 1.51, 10.177], [0.828, 7.062, 6.545]], "In": [[0.64, 5.64, 3.846], [3.512, 3.298, 3.564], [0.209, 0.058, 6.443], [4.478, 3.292, 10.702], [0.137, 3.505, 6.35], [5.0, 3.164, 6.965], [8.053, 10.626, 8.96], [7.676, 10.247, 4.784], [8.299, 5.069, 7.181], [5.522, 6.462, 6.351], [4.232, 0.173, 9.671], [7.526, 6.579, 3.772], [1.716, 6.329, 0.239]], "O": [[2.872, 9.658, 8.79], [3.21, 7.004, 1.479], [4.018, 7.934, 4.048], [4.181, 3.975, 8.83], [2.24, 6.773, 7.827], [0.909, 5.324, 5.86], [6.971, 3.082, 7.45], [1.931, 3.367, 7.386], [9.845, 4.0, 8.164], [2.211, 1.932, 2.498], [4.062, 5.04, 6.481], [9.786, 6.011, 10.422], [6.659, 6.009, 8.124], [1.182, 9.577, 2.841], [2.724, 1.83, 10.066], [7.311, 7.787, 10.266], [0.928, 0.825, 8.394], [5.756, 10.668, 5.693], [9.641, 9.589, 5.269], [7.518, 2.883, 2.35], [1.107, 8.222, 10.595], [0.486, 8.904, 7.18], [9.321, 8.289, 1.168], [6.954, 10.402, 2.728], [1.279, 7.692, 4.77], [0.414, 10.821, 0.264], [0.486, 5.775, 1.754], [7.679, 9.28, 7.066], [5.619, 5.605, 3.199], [5.124, 1.261, 0.457], [10.104, 1.288, 2.711], [4.022, 10.443, 3.405], [9.092, 0.866, 7.488], [7.986, 0.09, 0.22], [6.72, 8.352, 4.449], [4.475, 7.321, 9.822], [4.145, 1.236, 7.684], [7.166, 5.648, 5.53], [3.326, 9.883, 0.68], [5.99, 10.256, 8.893], [9.002, 3.614, 5.645], [9.654, 6.914, 3.569], [10.42, 3.823, 3.386], [2.136, 10.529, 5.284], [8.037, 1.439, 4.772], [5.989, 4.858, 0.095], [4.278, 2.395, 5.155], [4.695, 8.218, 6.996], [9.74, 6.776, 7.017], [10.77, 2.936, 0.03], [4.728, 3.436, 1.911], [9.574, 9.114, 9.011], [2.666, 5.125, 3.479], [1.63, 4.886, 9.65], [5.699, 8.334, 1.685], [0.396, 1.738, 5.334], [7.954, 5.642, 1.969]], "Zn": [[0.423, 2.906, 1.944], [6.792, 1.212, 1.624], [1.048, 0.841, 3.716], [0.881, 9.449, 9.037], [9.541, 0.282, 1.252], [10.526, 8.598, 3.859], [3.749, 0.749, 1.854], [7.423, 9.08, 1.111], [3.978, 0.511, 5.329]]}}, "run_times": ["melt and quench on the learned potential PET-MAD-S 1.6 (with VASP's single points, to correct its pressure), 6 runs (98 atoms): 1,854 to 4,666 s each on 16 vCPUs (AMD EPYC, Intel Xeon).", "r²SCAN+rVV10 relaxation in VASP, 6 runs (98 atoms): 880 to 6,334 s each on 16 vCPUs (AMD EPYC, Intel Xeon).", "r²SCAN response to a field in VASP, 4 runs (98 atoms): 1,322 to 3,123 s each on 16 vCPUs (AMD EPYC).", "r²SCAN+rVV10 force constants in VASP, 4 runs (98 atoms): 1,269 to 2,985 s each on 16 vCPUs (AMD EPYC, Intel Xeon).", "r²SCAN+rVV10 elastic constants in VASP, 6 runs (98 atoms): 2,060 to 4,427 s each on 16 vCPUs (AMD EPYC, Intel Xeon).", "HSE06 levels in VASP, 4 runs (98 atoms): 365 to 487 s each on 16 vCPUs (AMD EPYC, Intel Xeon).", "r²SCAN optical spectrum in VASP, 4 runs (98 atoms): 1,117 to 2,457 s each on 16 vCPUs (AMD EPYC, Intel Xeon)."]}